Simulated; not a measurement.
{"formula": "Ag2ZnFeF7", "space_group": "Imma", "property": "surface energy and band edges", "of": {"face": "(1 1 0)", "terminations": ["half a plane of F, with F at 0.43 Å and F at 0.93 Å beneath it as cut", "half a plane of F, with F at 0.44 Å and F at 0.93 Å beneath it as cut"]}, "method": {"name": "r²SCAN+U (U = 2.5 eV on Fe) on a slab, with HSE06 for the band edges that are marked so", "program": "dft", "known_error": "Magnets with a gap are untested, and on ten faces of other crystals ionisation energies were on average 0.8 eV too low in r²SCAN and 0.4 eV off in HSE06, and up to 1.7 and 1.1 too low. No slab in those tests had a U."}, "notes": ["The slab was started in the crystal's magnetic order, and no other was tried at the face.", "The band edges are the crystal's own, and leave out the face's states in the gap, which either side may hold.", "The moments are sizes, for each element's outermost atoms, however deep those lie. Each is within a sphere whose radius is about 0.4 of its atom's shortest bond, so a change in that bond at the face changes the value by that alone.", "The cut leaves half of one plane on each side, and a face that ends in a whole plane can have very different values.", "The cut breaks 8.3 Ag–F (2.46 to 2.62 Å), 4.1 Zn–F (2.04 Å) and 2.1 Fe–F (1.96 Å) bonds per nm², besides 2.1 Ag–F (2.90 Å) contacts, for the two new faces together.", "The slab's two sides differ, so its energy and stress are their means, and any pair of numbers is in the order of the terminations.", "With a U, the d or f electrons at a face may have several states, and no other was sought.", "The slab is bare and stoichiometric. A learned potential (PET-OMat) chose its cut and starting positions, from which r²SCAN+U relaxed it, with its middle held. A reconstruction may have been missed.", "The remaining notes are on the crystal's structure and ground state.", "In our tests on five chlorides and bromides, the gap in r²SCAN with a U was up to 1.5 eV too narrow. We have tested no fluoride, whose gap may be several eV too narrow.", "r²SCAN+U can choose the wrong magnetic order, or give one to a crystal that really has none."], "caution": "Some of these results are doubtful; see the notes after them.", "structure": {"cell": {"a": 7.467, "b": 10.398, "c": 7.572}, "sites": [["Ag", "4a", 0, 0, 0], ["Ag", "4c", 0.25, 0.25, 0.25], ["Zn", "4b", 0, 0, 0.5], ["Fe", "4d", 0.25, 0.25, 0.75], ["F", "4e", 0, 0.25, 0.8297], ["F", "8h", 0, 0.0965, 0.2723], ["F", "16j", 0.2012, 0.1205, 0.5759]], "relaxed_in": "r²SCAN+U (U = 2.5 eV on Fe)", "starting_structure": "a guess, made by putting other elements into another crystal's structure, and relaxing or resizing it with learned potentials", "slab": {"atoms": 132, "thickness_A": 18.2, "surface_cell": {"a": 7.44, "b": 13.04, "gamma": 88.8}}}, "values": {"mean_surface_energy_J_per_m2": 0.46, "ionisation_energy_eV": [6.61, 6.62], "electron_affinity_eV": [5.07, 5.08], "ionisation_energy_hse06_eV": [7.64, 7.66], "electron_affinity_hse06_eV": [4.71, 4.72], "empty_surface_states_below_conduction_bottom_eV": 0.19, "mean_tensile_surface_stress_averaged_over_directions_N_per_m": 1.1, "outer_atoms_move_out_from_slab_middle_A": [{"F": -0.14}, {"F": -0.12}], "moment_within_spheres_of_topmost_atoms_μB": [{"Fe": 3.96}, {"Fe": 3.96}], "their_moment_within_spheres_in_the_crystal_μB": [{"Fe": 4.06}, {"Fe": 4.06}]}, "ground_state": {"method": "r²SCAN+U", "program": "dft", "energy_above_hull_meV_per_atom": 9, "magnetic_order": "antiferromagnetic"}, "notes_on_the_results": {"notes": ["Relaxing moves F atoms by up to 1.2 Å, so the values are of a face that has rearranged, and may no longer end as it was cut."]}, "run_times": {"this_property": ["The learned potential PET-OMat, first guess at the structure, which DFT may not use (22 atoms): 10 s on 4 vCPUs (AMD EPYC).", "The learned potential PET-OMat, screening and relaxations of candidate slabs, 5 runs: from 1.9 min (at most 96 atoms, 1 face) to 6.5 min (at most 96 atoms, 11 faces) on 16 vCPUs, summing to 18 min.", "r²SCAN+U relaxation in a fixed cell, 6 runs (spin-polarised, cell with vacuum): from 1.7 min (44 atoms, 9 k-points, 7 steps) to 15 min (132 atoms, 6 k-points, 7 steps) on 16 vCPUs, summing to 32 min.", "r²SCAN+U single point, 26 runs (spin-polarised): from 6 s (22 atoms, 45 k-points) to 19 min (66 atoms, 64 k-points, cell with vacuum) on 16 vCPUs, summing to 1.8 h.", "r²SCAN+U single point, 2 runs (22 atoms, 36 k-points, spin-polarised): 55 to 59 s each on 4 vCPUs (Intel Xeon).", "r²SCAN+U single point (132 atoms, 40 k-points, spin-polarised, cell with vacuum): 36 min on 32 vCPUs (Intel Xeon).", "r²SCAN+U single point with band energies, 3 runs (spin-polarised, cell with vacuum): from 3.1 min (66 atoms, 9 k-points, bands at 13 k-points) to 15 min (132 atoms, 6 k-points, bands at 17 k-points) on 16 vCPUs (Intel Xeon), summing to 24 min.", "r²SCAN+U single point with band energies (22 atoms, 3×3×3 k-mesh, bands at 1 k-point, spin-polarised): 35 s on 4 vCPUs (Intel Xeon).", "HSE06 single point with band energies (22 atoms, 3×3×3 k-mesh, bands at 4 k-points, spin-polarised): 32 s on 16 vCPUs (AMD EPYC).", "HSE06 single point, 3 runs (spin-polarised, cell with vacuum): from 72 s to 2.4 min (both of those: 44 atoms, 4 k-points) on 16 vCPUs, summing to 5.9 min.", "Together these used 70 vCPU-hours.", "These runs were for 7 cuts of its faces together."]}}